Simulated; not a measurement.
{"formula": "Hf4Ge2CN", "space_group": "P-3m1", "property": "relaxed structure and formation energy", "method": {"name": "r²SCAN", "program": "dft", "known_error": "On alloys and other crystals with few anions or none in our tests, it missed measured formation enthalpies by 0.05 eV per atom and volumes by 1.5% on average. Its competing phases and elements may have used any of our builds. Put on one zero, their energies agreed within 0.13 meV per atom in nine of ten, but about one magnetic run in fifty ended in another state."}, "notes": ["A learned potential took the relaxation's first steps, and DFT finished it. No distortion of lower symmetry was looked for, except any that an order of spins or orbitals brings, so the crystal may be unstable against one.", "The values with spin–orbit coupling rest on a further run, with no atom moved. All the others leave it out.", "The hull is built from a list of measured and predicted phases of these elements, in the same method. Most of those were relaxed by a learned potential and then loosely by DFT, which in a few left the potential's cell as it was.", "In our tests the cohesive energies of 22 transition metals missed by 0.4 eV per atom on average, and a compound carries its elements' errors in proportion.", "The states at the Fermi level are averaged over about 0.1 eV.", "A label such as Hf1 counts that element's sites, in the structure's order.", "Our list of phases has no other structure of this formula, so none was compared."], "structure": {"cell": {"a": 3.263, "c": 13.437}, "sites": [["Hf", "2d", "1/3", "2/3", 0.094], ["Hf", "2d", "1/3", "2/3", 0.4079], ["Ge", "2d", "1/3", "2/3", 0.7485], ["C", "1a", 0, 0, 0], ["N", "1b", 0, 0, 0.5]], "relaxed_in": "r²SCAN", "before_relaxation": {"source": "a calculated one from the Open Quantum Materials Database", "space_group": "P-3m1", "cell": {"a": 3.26, "c": 13.57}, "sites": [["Hf", "2d", "1/3", "2/3", 0.0932], ["Hf", "2d", "1/3", "2/3", 0.4082], ["Ge", "2d", "1/3", "2/3", 0.7488], ["C", "1a", 0, 0, 0], ["N", "1b", 0, 0, 0.5]]}}, "values": {"formation_energy_eV_per_atom": -1.036, "energy_above_hull_meV_per_atom": 94, "cohesive_energy_eV_per_atom": 6.74, "band_gap_eV": 0.0, "states_at_fermi_level_per_eV_per_atom": 0.35, "unenhanced_sommerfeld_coefficient_mJ_per_K2_per_mol_of_atoms": 0.83, "density_g_per_cm3": 11.86, "volume_Å3_per_atom": 15.49, "magnetic_order": "none", "formation_energy_with_spin_orbit_eV_per_atom": -1.036, "band_gap_with_spin_orbit_eV": 0.0, "states_at_fermi_level_with_spin_orbit_per_eV_per_atom": 0.36, "dimensions_of_bonding": 3, "is_polar": false, "nearest_neighbours_Å": {"Hf–N": 2.25, "Hf–C": 2.27, "Hf–Ge": 2.82}, "neighbours": {"Hf1": "3 C at 2.27 Å, 3 Ge at 2.83 Å and 9 Hf (3 at 3.15 and 6 at 3.26 Å)", "Hf2": "3 N at 2.25 Å, 3 Ge at 2.82 Å and 9 Hf (3 at 3.11 and 6 at 3.26 Å)", "Ge": "6 Hf (3 at 2.82 and 3 at 2.83 Å) [distorted trigonal prism]", "C": "6 Hf at 2.27 Å [CHf₆ octahedron]", "N": "6 Hf at 2.25 Å [NHf₆ octahedron]"}, "shortest_distances_of_other_pairs_Å": {"Ge–Ge": 3.26}, "lowest_mixture_of_other_formulas": [{"formula": "Hf2CN", "space_group": "I4_1/amd", "share_of_atoms": 0.5, "formation_energy_eV_per_atom": -1.568, "structure_is_from": "our own calculations"}, {"formula": "Hf5Ge4", "space_group": "Pnma", "share_of_atoms": 0.375, "formation_energy_eV_per_atom": -0.763, "structure_is_from": "the Materials Project"}, {"formula": "HfGe2", "space_group": "Cmcm", "share_of_atoms": 0.125, "formation_energy_eV_per_atom": -0.479, "structure_is_from": "the Materials Project"}], "energy_above_that_mixture_meV_per_atom": 94}, "notes_on_the_results": {"notes": ["Through its 3 C, Hf1 shares edges with 3 Hf, and corners with 9 Hf (Hf–C–Hf 92 to 180°). Through its 3 N, Hf2 shares edges with 3 Hf, and corners with 9 Hf (Hf–N–Hf 93 to 180°). That count leaves out Ge.", "The formation energy is relative to hcp Hf, diamond Ge, graphite and N₂ molecules.", "No lower state came from starting with parallel spins."]}, "run_times": {"relaxation_and_ground_state": ["The learned potential PET-MAD, first guess at the structure, which DFT may not use (8 atoms): 17 s on 4 vCPUs (AMD EPYC).", "r²SCAN single point, 5 runs (8 atoms): from 9 s (98 k-points, spin-polarised) to 18 s (900 k-points) on 4 vCPUs (AMD EPYC), summing to 70 s.", "r²SCAN relaxation, 2 runs (8 atoms): 10 s (363 k-points, 7 steps) and 12 s (900 k-points, 4 steps) on 16 vCPUs (AMD EPYC).", "r²SCAN single point with band energies (8 atoms, 432 k-points, bands at 221 k-points): 11 s on 16 vCPUs (AMD EPYC).", "r²SCAN single point with density of states (8 atoms, 225 k-points, 1,800-point k-mesh for the density of states): 23 s on 4 vCPUs (AMD EPYC).", "r²SCAN+SOC single point with density of states (8 atoms, 225 k-points, 1,800-point k-mesh for the density of states): 22 s on 16 vCPUs (AMD EPYC).", "Together these used 22 vCPU-minutes."]}}